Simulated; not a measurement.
{"formula": "MnCo4Al3", "space_group": "Pmmm", "property": "magnetic ground state among collinear orders", "method": {"name": "r²SCAN", "program": "dft", "known_error": "On metals of V to Ni other than oxides and halides in our tests, it told rightly whether a magnet has a net moment or is an antiferromagnet in 82 of 96, made strong magnets' net moments 14% too large on average, and gave moments to 13 of 22 that have no magnetic order. Its competing phases and elements may have used one too. Put on one zero, their energies agreed within 0.13 meV per atom in nine of ten, but about one magnetic run in fifty ended in another state."}, "notes": ["The moments are spins alone, and a site's is that within a sphere whose radius is about 0.4 of its atom's shortest bond.", "A label such as Co1 counts that element's sites, in the structure's order.", "The polarisation is averaged over about 0.1 eV.", "Moments that are too large can reverse the polarisation's sign, as they do in iron.", "r²SCAN puts the magnetic metals Cr, Fe and Co too low in energy beside many of their compounds, so one that has been made can seem unstable, most of all where that element is among its competing phases.", "In our tests r²SCAN made most magnetic metals' net moments too large, a few by over half. A weak moment can be several times too large, and even a large one may not be real."], "caution": "Some of these results are doubtful; see the notes after them.", "structure": {"cell": {"a": 2.896, "b": 3.985, "c": 7.972}, "sites": [["Mn", "1a", 0, 0, 0], ["Co", "1f", 0.5, 0.5, 0], ["Co", "1h", 0.5, 0.5, 0.5], ["Co", "2s", 0.5, 0, 0.2528], ["Al", "1c", 0, 0, 0.5], ["Al", "2r", 0, 0.5, 0.2466]], "relaxed_in": "r²SCAN", "starting_structure": "a calculated one from the Alexandria database"}, "values": {"magnetic_order": "ferrimagnetic", "kind_of_order_is_decided_in_this_method": false, "net_moment_μB_per_formula_unit": 4.66, "magnetisation_T": 0.59, "site_moments_μB": {"Mn": 3.23, "Co1": 0.92, "Co2": -0.71, "Co3": 0.83, "Al2": -0.06}, "spin_polarisation_at_fermi_level_percent": 41, "list_of_orders": [{"order": "parallel spins on Mn with Co2 opposed", "energy_meV_per_magnetic_atom": 0}, {"order": "spins opposed in none of the Mn–Mn pairs at 2.90 Å, none at 3.99 Å and all at 7.97 Å", "energy_meV_per_magnetic_atom": 2.0}, {"order": "spins opposed in none of the Mn–Mn pairs at 2.90 Å, all at 3.99 Å and none at 7.97 Å", "energy_meV_per_magnetic_atom": 41}, {"order": "spins opposed in none of the Mn–Mn pairs at 2.90 Å, all at 3.99 Å and all at 7.97 Å", "energy_meV_per_magnetic_atom": 43}, {"order": "spins opposed in all of the Mn–Mn pairs at 2.90 Å, all at 3.99 Å and none at 7.97 Å", "energy_meV_per_magnetic_atom": 89}]}, "ground_state": {"method": "r²SCAN", "program": "dft", "energy_above_hull_meV_per_atom": 20}, "notes_on_the_results": {"notes": ["By their coarse meshes of k-points, the list's energies can be several meV off.", "The magnetic order is undecided, since the lowest states are too close to rank with confidence. One of them has opposed spins and no net moment, and the values are for another. Spins are parallel out to 2.48 Å, and opposed in all of the Co2–Co3 pairs at 2.80 Å and in none of the Co1–Co3 pairs at 2.83 Å.", "This is the lowest state found from 26 collinear starts. The list's distances and energies, per Mn or Co atom, are from rougher runs with fewer k-points, on the structure relaxed from parallel spins. With the two compared states relaxed and with the full k-points, the best other state whose large spins aren't parallel lies 1.7 meV per Mn or Co atom higher. The list leaves out further states, from +92 up."]}}